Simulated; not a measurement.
{"formula": "Sr3Cr2TiO9", "space_group": "C2", "property": "refractive index and optical absorption", "method": {"name": "r²SCAN+U by independent particles, moved to HSE06's gap, without excitons, local fields, phonons or spin–orbit coupling", "program": "dft", "known_error": "We have no test on magnets, and in our tests on 54 other crystals with direct gaps over 1.2 eV, it missed the refractive index measured below the gap by 3% on average."}, "notes": ["The onsets share the error of HSE06's gap. In our tests on 44 magnetic insulators of 3d metals, HSE06 missed the measured gap, mostly an edge of absorption, by 0.7 eV on average, and was usually too wide.", "The remaining notes are on the crystal's structure and ground state.", "The crystal's structure is within 0.1 Å of space group C2/m.", "r²SCAN+U can choose the wrong magnetic order, or give one to a crystal that really has none.", "With a U, an order of the d orbitals can distort a crystal far more than it really does."], "caution": "Some of these results are doubtful; see the notes after them.", "structure": {"cell": {"a": 9.383, "b": 5.472, "c": 6.668, "beta": 90.81}, "sites": [["Sr", "2a", 0, 0, 0], ["Sr", "4c", 0.1675, 0.4999, 0.6682], ["Cr", "4c", 0.1659, 0.4982, 0.1635], ["Ti", "2b", 0, 0.0029, 0.5], ["O", "2a", 0, 0.5048, 0], ["O", "4c", 0.0819, 0.2468, 0.3309], ["O", "4c", 0.0834, 0.7431, 0.3303], ["O", "4c", 0.1717, 0.9982, 0.6692], ["O", "4c", 0.248, 0.2582, 0.0018]], "relaxed_in": "r²SCAN+U (U = 1 eV on Cr and 1.4 eV on Ti)", "starting_structure": "a calculated one from the Alexandria database"}, "values": {"refractive_index_at_long_wavelengths": 2.43, "electronic_permittivity": 5.9, "refractive_index_at_589_nm": 2.75, "refractive_index_at_589_nm_by_polarisation": {"at 41° from c": 2.51, "along b": 2.51, "at 42° from a": 3.18}, "birefringence_at_long_wavelengths": 0.295, "birefringence_at_589_nm": 0.671, "abbe_number": null, "onset_of_direct_absorption_at_1_per_μm_eV": 2.53, "onset_above_band_gap_eV": 0.26, "onset_of_direct_absorption_at_10_per_μm_eV": 2.57, "direct_absorption_at_589_nm_per_μm": 0, "efficiency_of_an_ideal_solar_cell_0.5_μm_thick_by_direct_absorption_percent": 12.0}, "ground_state": {"method": "r²SCAN+U", "program": "dft", "energy_above_hull_meV_per_atom": 17, "magnetic_order": "antiferromagnetic"}, "notes_on_the_results": {"notes": ["Every transition is moved up by 1.59 eV, which makes the least direct gap 2.30 eV, as in HSE06. The band gap in HSE06 is 2.27 eV, and without phonons nothing is absorbed between the two.", "The transition across r²SCAN+U's least direct gap is forbidden or nearly so: its Kane energy 2|p|²/m is under 0.01 eV. The first transition at that point whose mean Kane energy is 1 eV or more lies 2.80 eV higher.", "The polarisations' onsets lie close together: their spread, from where one reaches 1 per μm to where all do, is 0.06 eV.", "Up to 9 eV, the mean ε₂, smoothed by 0.1 eV, has 5 peaks, of which the lowest in energy and the most prominent are 8.2 at 2.7 eV, 3.4 at 3.8 eV, 7.3 at 6.2 eV and 4.2 at 7.8 eV.", "The mean index rises by 1.3296 from 656 to 486 nm, for an Abbe number of 1.3, which doesn't count, since the crystal absorbs at or near those wavelengths.", "Sunlight (AM1.5G) offers 9.4 mA/cm² above the band gap of 2.27 eV, of which a film 500 nm thick on a mirror, with no reflection at its front, absorbs 6.6. With only the radiative loss of a perfect absorber with that gap, a film's efficiency would be 12.0%. That is as uncertain as the absorption near the edge.", "The shift exceeds the gap that it corrects, so the strength of the absorption near the edge is uncertain. Where that absorption is strong, the index is uncertain too, even at long wavelengths. In a magnet one shift for all transitions is crude, and those within an ion's own shell, which colour many such crystals, are missing.", "The remaining notes are on the crystal's structure and ground state.", "The crystal's relaxation began in space group P-3m1 with 15 atoms in the primitive cell, and didn't keep that symmetry.", "In our tests on oxides of tetravalent or pentavalent Cr, so narrow a gap in r²SCAN with a U was typically a quarter of HSE06's. So it may be several times too narrow, though the only one that we could set against measurement was too wide."]}, "run_times": {"this_property": ["HSE06 single point with band energies (30 atoms, 30 k-points, bands at 5 k-points, spin-polarised): 4.0 min on 16 vCPUs (AMD EPYC).", "r²SCAN+U single point with independent-particle optics (30 atoms, 135 k-points, 263 bands, k·p interpolation between the k-points, spin-polarised): 4.1 min on 16 vCPUs (AMD EPYC).", "r²SCAN+U single point with independent-particle optics (30 atoms, 135 k-points, 1 k-point for the optics, 98 empty bands, spin-polarised): 2.9 min on 16 vCPUs (AMD EPYC).", "Together these used 2.9 vCPU-hours."]}}